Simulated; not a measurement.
{"material": "amorphous Hf₀.₆Ta₀.₄O₁.₃₄N₀.₅₇ on Si", "family": "amorphous insulators on silicon, germanium and other cubic channels", "design": {"channel": "Si", "host": "Hf", "guest": "Ta", "share": 0.4, "nitrogen": 0.3}, "what": "one periodic stack of amorphous Hf₀.₆Ta₀.₄O₁.₃₄N₀.₅₇ and Si(001), with two interfaces", "formula": "Hf24Ta16N28O62Si88", "method": "A stack is periodic, with two abrupt interfaces on Si(001), and has no native oxide, interlayer, hydrogen or fixed charge. The insulator has just enough extra anions to take the electrons of the faces' cut bonds. The insulator was melted and quenched between the faces by the learned potential PET-MAD, with every mass set to 25 u, under restraints that keep the channel whole, its back bonds free of anions, the anions apart and the film unpolarised. Then r²SCAN relaxed it for up to about eight steps at one k-point, with the channel's inner planes held, and lined up the two sides by the potentials at their atoms. The insulator's edges are medians over 6 cells of the glass alone, which PET-MAD quenched and r²SCAN relaxed. They are from PBE0 with 1/ε∞ of exact exchange, in one snapshot of PET-MAD's zero-point and 300 K vibrations. The channel's edges are HSE06's at r²SCAN's lattice, with the valence edge raised as spin–orbit coupling raises r²SCAN's. The code is our DFT code, but for the channel's lattice and spin–orbit shift and the glass's ε∞, which are VASP's.", "check_against_measurements": {"summary": "This method failed its check, against internal photoemission from one group on 12 channels and photoemission from seven groups on silicon. Between channels, a change in the insulator's conduction edge over the channel's valence edge was 0.68 eV off (root mean square), where 0.5 was allowed and predicting no change gives 0.70. A change of insulator was 0.69 eV off for electrons, against 0.64, and 0.87 for holes, against 0.92. Without silica, both were about twice as far off as predicting no change. Against internal photoemission, the conduction edges of insulators other than silica lay 0.5 eV too low on silicon, on average, and 0.5 eV too high on germanium. Barriers for holes were 0.7 eV too high on average, and Al₂O₃'s and HfO₂'s on silicon 0.9 to 2.3 eV too high. Nine of the alloy channels weren't compared, SiGe among them. The channel's gap, which the barrier for electrons subtracts, is unchecked, as are the density, the permittivity and the bonds.", "properties": {}}, "caveats": ["The potential feels no long-range field, and it sets where the ions near the interface end up, and so the interface's dipole. Melting eight pairs again in r²SCAN moved their mean barriers by up to 0.7 eV, and the standard errors leave that out.", "A stack has a gap if r²SCAN gives it over 0.3 eV at its one k-point. The others are averaged in, and the mean is unsound if they are the majority.", "By our own rule, a cell is partly crystallised if its cations' strongest Bragg peak is over half a perfect crystal's. Glassy ones have 0.15 to 0.4 of it, and some lie between.", "The hybrid's gaps of these glasses can miss those of real films by about 2 eV either way. Silica's is 9.9 eV against a measured 8.9 (Afanas'ev and Stesmans, 2000)."], "against_photoemission": "This very pair wasn't compared. In the check's HfO₂ on Si, the insulator's conduction edge over the channel's valence edge is 0.65 eV below the median of 3 series of measurements (whose values span 0.1 eV), and the barrier for holes is 1.12 eV above the median of 6 series of measurements (whose values span 0.6 eV). In the check's Hf₀.₇Si₀.₃O₂ on Si, the insulator's conduction edge over the channel's valence edge is 0.37 eV below the median of 2 series of measurements (whose values span 0.5 eV), and the barrier for holes is 1.20 eV above the median of 2 series of measurements (whose values span 0.6 eV). In the check's Hf₀.₉Si₀.₁O₂ on Si, the insulator's conduction edge over the channel's valence edge is 0.25 eV below one group's measured value, and the barrier for holes is 0.63 eV above one group's measured value. Nitrogen moves the valence edge, and this design may miss by another amount.", "this_stack": {"electron_barrier_ev": 0.554, "hole_barrier_ev": 2.437, "r2scan_gap_at_one_k_point_ev": 1.106}, "mean_of_all_stacks": {"electron_barrier_ev": 0.429, "hole_barrier_ev": 2.562, "percent_with_a_gap": 100.0}, "partly_crystallised": false, "strongest_bragg_peak_of_the_cations": 0.438, "mean_atom_of_the_channel_faces": {"bonds_to_insulator_anions": 2.0, "bonds_to_insulator_cations": 0.0, "bonds_along_the_face": 0.0, "share_with_under_four_bonds": 0.0}, "largest_force_left_ev_angstrom": 0.05, "quench_ps": 13.8, "structure_from_learned_potential": {"lattice_angstrom": [[10.88, 0.0, 0.0], [0.0, 10.88, 0.0], [0.0, 0.0, 30.352]], "sites_fractional": [["Si", 0.9593, 0.956, 0.4531], ["Si", 0.249, 0.2463, 0.4517], ["Si", 0.9763, 0.4809, 0.4482], ["Si", 0.2762, 0.7605, 0.4495], ["Si", 0.4781, 0.9689, 0.4484], ["Si", 0.7709, 0.2669, 0.445], ["Si", 0.5399, 0.5438, 0.4539], ["Si", 0.7512, 0.7521, 0.4366], ["Si", 0.1261, 0.373, 0.406], ["Si", 0.3732, 0.1208, 0.406], ["Si", 0.1225, 0.8694, 0.4084], ["Si", 0.3834, 0.622, 0.405], ["Si", 0.6233, 0.3821, 0.4063], ["Si", 0.8784, 0.1168, 0.4052], ["Si", 0.6183, 0.8774, 0.3985], ["Si", 0.8796, 0.6201, 0.3993], ["Si", 0.0014, 0.2474, 0.36], ["Si", 0.2452, 0.9987, 0.3608], ["Si", 0.0053, 0.7504, 0.3585], ["Si", 0.2514, 0.4993, 0.3606], ["Si", 0.4993, 0.25, 0.3613], ["Si", 0.7496, 0.0027, 0.3579], ["Si", 0.4967, 0.7472, 0.3568], ["Si", 0.7476, 0.4965, 0.3577], ["Si", 0.125, 0.125, 0.3136], ["Si", 0.375, 0.375, 0.3136], ["Si", 0.125, 0.625, 0.3136], ["Si", 0.375, 0.875, 0.3136], ["Si", 0.625, 0.125, 0.3136], ["Si", 0.875, 0.375, 0.3136], ["Si", 0.625, 0.625, 0.3136], ["Si", 0.875, 0.875, 0.3136], ["Si", 0.0, 0.0, 0.2688], ["Si", 0.25, 0.25, 0.2688], ["Si", 0.0, 0.5, 0.2688], ["Si", 0.25, 0.75, 0.2688], ["Si", 0.5, 0.0, 0.2688], ["Si", 0.75, 0.25, 0.2688], ["Si", 0.5, 0.5, 0.2688], ["Si", 0.75, 0.75, 0.2688], ["Si", 0.125, 0.375, 0.224], ["Si", 0.375, 0.125, 0.224], ["Si", 0.125, 0.875, 0.224], ["Si", 0.375, 0.625, 0.224], ["Si", 0.625, 0.375, 0.224], ["Si", 0.875, 0.125, 0.224], ["Si", 0.625, 0.875, 0.224], ["Si", 0.875, 0.625, 0.224], ["Si", 0.0, 0.25, 0.1792], ["Si", 0.25, 0.0, 0.1792], ["Si", 0.0, 0.75, 0.1792], ["Si", 0.25, 0.5, 0.1792], ["Si", 0.5, 0.25, 0.1792], ["Si", 0.75, 0.0, 0.1792], ["Si", 0.5, 0.75, 0.1792], ["Si", 0.75, 0.5, 0.1792], ["Si", 0.125, 0.125, 0.1344], ["Si", 0.375, 0.375, 0.1344], ["Si", 0.125, 0.625, 0.1344], ["Si", 0.375, 0.875, 0.1344], ["Si", 0.625, 0.125, 0.1344], ["Si", 0.875, 0.375, 0.1344], ["Si", 0.625, 0.625, 0.1344], ["Si", 0.875, 0.875, 0.1344], ["Si", 0.9992, 0.9969, 0.0893], ["Si", 0.2557, 0.2497, 0.09], ["Si", 0.9986, 0.4976, 0.0892], ["Si", 0.2506, 0.7539, 0.0893], ["Si", 0.4964, 0.0012, 0.0889], ["Si", 0.7528, 0.2506, 0.0875], ["Si", 0.5021, 0.4977, 0.0879], ["Si", 0.7526, 0.7504, 0.0896], ["Si", 0.1323, 0.3751, 0.0465], ["Si", 0.3778, 0.1309, 0.0417], ["Si", 0.1249, 0.8764, 0.0432], ["Si", 0.374, 0.6274, 0.0451], ["Si", 0.6345, 0.3802, 0.0405], ["Si", 0.8745, 0.1164, 0.0433], ["Si", 0.6275, 0.8782, 0.0462], ["Si", 0.8753, 0.6245, 0.0441], ["Si", 0.0267, 0.2265, 0.0057], ["Si", 0.2305, 0.022, 0.9989], ["Si", 0.0128, 0.7332, 0.9995], ["Si", 0.223, 0.5301, 0.0012], ["Si", 0.5221, 0.2427, 0.9964], ["Si", 0.7222, 0.0186, 0.997], ["Si", 0.5275, 0.729, 0.004], ["Si", 0.74, 0.5288, 0.9929], ["O", 0.4547, 0.5043, 0.5992], ["Ta", 0.8507, 0.7325, 0.7455], ["O", 0.4939, 0.5554, 0.6966], ["N", 0.9407, 0.7768, 0.6925], ["Ta", 0.5665, 0.7918, 0.8237], ["N", 0.6372, 0.8137, 0.6476], ["O", 0.8249, 0.909, 0.7596], ["O", 0.9637, 0.9927, 0.9015], ["O", 0.2568, 0.0095, 0.5488], ["O", 0.3455, 0.0781, 0.7208], ["O", 0.2231, 0.8729, 0.7575], ["Ta", 0.6821, 0.9703, 0.6286], ["O", 0.1182, 0.6306, 0.987], ["Ta", 0.7312, 0.0302, 0.7872], ["Hf", 0.4911, 0.6919, 0.6224], ["O", 0.2493, 0.1859, 0.8845], ["Ta", 0.8651, 0.3558, 0.7904], ["Hf", 0.6296, 0.1241, 0.5392], ["N", 0.4162, 0.7299, 0.7945], ["O", 0.5174, 0.0159, 0.5853], ["O", 0.0781, 0.0632, 0.7056], ["Hf", 0.841, 0.8463, 0.9062], ["Hf", 0.8716, 0.4183, 0.6768], ["Ta", 0.1, 0.1007, 0.536], ["O", 0.7147, 0.4019, 0.7614], ["O", 0.7471, 0.9475, 0.9513], ["O", 0.2148, 0.6884, 0.4932], ["N", 0.8413, 0.1846, 0.8077], ["O", 0.5677, 0.0894, 0.6593], ["O", 0.1584, 0.1564, 0.4811], ["O", 0.23, 0.3088, 0.6834], ["O", 0.0075, 0.5292, 0.4986], ["O", 0.2464, 0.2384, 0.7901], ["N", 0.2765, 0.9697, 0.9471], ["Ta", 0.4256, 0.9168, 0.9197], ["Hf", 0.6123, 0.3932, 0.6081], ["N", 0.1877, 0.6739, 0.8272], ["O", 0.3201, 0.3286, 0.4877], ["N", 0.5015, 0.5128, 0.5067], ["O", 0.3956, 0.7772, 0.6726], ["O", 0.5371, 0.2239, 0.8377], ["Hf", 0.0709, 0.6721, 0.6477], ["O", 0.1804, 0.9459, 0.8524], ["N", 0.9223, 0.5718, 0.6357], ["N", 0.5857, 0.9497, 0.8008], ["O", 0.7821, 0.9785, 0.8511], ["Ta", 0.3466, 0.5791, 0.8214], ["O", 0.4103, 0.6164, 0.8782], ["O", 0.4689, 0.2967, 0.6487], ["O", 0.4647, 0.3202, 0.7332], ["Hf", 0.5892, 0.2178, 0.9004], ["O", 0.809, 0.0363, 0.6648], ["O", 0.731, 0.2459, 0.5845], ["Ta", 0.7214, 0.5616, 0.8828], ["Hf", 0.8375, 0.3203, 0.5384], ["N", 0.659, 0.6515, 0.4662], ["Hf", 0.4235, 0.3155, 0.8016], ["N", 0.6694, 0.7364, 0.8747], ["O", 0.8747, 0.3743, 0.4643], ["O", 0.4075, 0.8622, 0.8614], ["N", 0.5652, 0.7493, 0.559], ["O", 0.5911, 0.4498, 0.8875], ["O", 0.8466, 0.8536, 0.461], ["Ta", 0.5895, 0.2331, 0.6972], ["N", 0.7001, 0.3411, 0.6688], ["N", 0.7696, 0.604, 0.7073], ["O", 0.4804, 0.7975, 0.9586], ["Hf", 0.8989, 0.8625, 0.5553], ["O", 0.4987, 0.2658, 0.563], ["O", 0.0212, 0.2096, 0.88], ["O", 0.5305, 0.0443, 0.9098], ["Hf", 0.9754, 0.9606, 0.665], ["Ta", 0.2615, 0.8294, 0.8153], ["Hf", 0.4045, 0.1504, 0.614], ["Ta", 0.6704, 0.6307, 0.5315], ["O", 0.6762, 0.7045, 0.7786], ["N", 0.5427, 0.0173, 0.4961], ["N", 0.2014, 0.4892, 0.5654], ["N", 0.8289, 0.4764, 0.842], ["O", 0.9427, 0.7873, 0.9573], ["N", 0.9625, 0.3157, 0.9683], ["O", 0.989, 0.3296, 0.6373], ["Hf", 0.4517, 0.8824, 0.5363], ["O", 0.2905, 0.487, 0.957], ["N", 0.3827, 0.8564, 0.4714], ["N", 0.995, 0.9825, 0.5085], ["N", 0.7775, 0.2379, 0.9028], ["O", 0.0053, 0.2428, 0.5488], ["O", 0.6274, 0.1336, 0.9851], ["Hf", 0.0108, 0.5793, 0.8421], ["O", 0.7492, 0.9886, 0.5673], ["N", 0.065, 0.4544, 0.8899], ["O", 0.036, 0.3955, 0.8061], ["O", 0.8614, 0.843, 0.6201], ["Hf", 0.2055, 0.8933, 0.5971], ["N", 0.0793, 0.7432, 0.5805], ["Ta", 0.1184, 0.6153, 0.5366], ["O", 0.1214, 0.1218, 0.9792], ["Hf", 0.3821, 0.4143, 0.5412], ["O", 0.6669, 0.1396, 0.7418], ["N", 0.7387, 0.2162, 0.4964], ["O", 0.9558, 0.6453, 0.7789], ["Hf", 0.1575, 0.3205, 0.8516], ["O", 0.2546, 0.243, 0.5916], ["O", 0.6229, 0.625, 0.9844], ["Hf", 0.2036, 0.1785, 0.7291], ["Ta", 0.9169, 0.3792, 0.9163], ["O", 0.0429, 0.0048, 0.5985], ["O", 0.1482, 0.847, 0.6611], ["O", 0.9394, 0.3568, 0.7316], ["Hf", 0.1466, 0.0545, 0.904], ["O", 0.6616, 0.58, 0.6237], ["N", 0.8251, 0.7074, 0.5372], ["O", 0.3473, 0.784, 0.5848], ["O", 0.1987, 0.5368, 0.6613], ["Hf", 0.4095, 0.4537, 0.9108], ["Hf", 0.6135, 0.5491, 0.7472], ["Hf", 0.2991, 0.9081, 0.6976], ["O", 0.7247, 0.4638, 0.5541], ["N", 0.4826, 0.3005, 0.9466], ["Hf", 0.1553, 0.3738, 0.6217], ["O", 0.3023, 0.0115, 0.6386], ["Hf", 0.3401, 0.4592, 0.7034], ["Ta", 0.7857, 0.688, 0.6494], ["N", 0.7992, 0.5117, 0.9393], ["Ta", 0.8687, 0.1266, 0.869], ["O", 0.9164, 0.7042, 0.8734], ["O", 0.5064, 0.4893, 0.7986], ["O", 0.2901, 0.4901, 0.7622], ["N", 0.3275, 0.406, 0.8517]]}, "structure_after_r2scan": {"lattice_angstrom": [[10.88, 0.0, 0.0], [0.0, 10.88, 0.0], [0.0, 0.0, 30.352]], "sites_fractional": [["Si", 0.9583, 0.9579, 0.4543], ["Si", 0.2448, 0.25, 0.4506], ["Si", 0.9704, 0.4828, 0.4473], ["Si", 0.2731, 0.7606, 0.4485], ["Si", 0.4738, 0.9712, 0.4468], ["Si", 0.7695, 0.2683, 0.4457], ["Si", 0.5387, 0.5456, 0.4533], ["Si", 0.7505, 0.7543, 0.439], ["Si", 0.1215, 0.3752, 0.4056], ["Si", 0.3701, 0.1237, 0.4055], ["Si", 0.1186, 0.8696, 0.4087], ["Si", 0.3821, 0.6232, 0.4047], ["Si", 0.6229, 0.3832, 0.4067], ["Si", 0.8761, 0.1173, 0.4062], ["Si", 0.619, 0.8792, 0.3995], ["Si", 0.8759, 0.6235, 0.3995], ["Si", 0.9996, 0.2465, 0.3598], ["Si", 0.2438, 0.9983, 0.3606], ["Si", 0.004, 0.7501, 0.3581], ["Si", 0.251, 0.4994, 0.3602], ["Si", 0.4992, 0.251, 0.3609], ["Si", 0.7497, 0.0025, 0.3579], ["Si", 0.498, 0.7484, 0.357], ["Si", 0.7471, 0.497, 0.3575], ["Si", 0.125, 0.125, 0.3136], ["Si", 0.375, 0.375, 0.3136], ["Si", 0.125, 0.625, 0.3136], ["Si", 0.375, 0.875, 0.3136], ["Si", 0.625, 0.125, 0.3136], ["Si", 0.875, 0.375, 0.3136], ["Si", 0.625, 0.625, 0.3136], ["Si", 0.875, 0.875, 0.3136], ["Si", 0.0, 0.0, 0.2688], ["Si", 0.25, 0.25, 0.2688], ["Si", 0.0, 0.5, 0.2688], ["Si", 0.25, 0.75, 0.2688], ["Si", 0.5, 0.0, 0.2688], ["Si", 0.75, 0.25, 0.2688], ["Si", 0.5, 0.5, 0.2688], ["Si", 0.75, 0.75, 0.2688], ["Si", 0.125, 0.375, 0.224], ["Si", 0.375, 0.125, 0.224], ["Si", 0.125, 0.875, 0.224], ["Si", 0.375, 0.625, 0.224], ["Si", 0.625, 0.375, 0.224], ["Si", 0.875, 0.125, 0.224], ["Si", 0.625, 0.875, 0.224], ["Si", 0.875, 0.625, 0.224], ["Si", 0.0, 0.25, 0.1792], ["Si", 0.25, 0.0, 0.1792], ["Si", 0.0, 0.75, 0.1792], ["Si", 0.25, 0.5, 0.1792], ["Si", 0.5, 0.25, 0.1792], ["Si", 0.75, 0.0, 0.1792], ["Si", 0.5, 0.75, 0.1792], ["Si", 0.75, 0.5, 0.1792], ["Si", 0.125, 0.125, 0.1344], ["Si", 0.375, 0.375, 0.1344], ["Si", 0.125, 0.625, 0.1344], ["Si", 0.375, 0.875, 0.1344], ["Si", 0.625, 0.125, 0.1344], ["Si", 0.875, 0.375, 0.1344], ["Si", 0.625, 0.625, 0.1344], ["Si", 0.875, 0.875, 0.1344], ["Si", 0.9981, 0.9974, 0.0894], ["Si", 0.2546, 0.2507, 0.0894], ["Si", 0.9989, 0.4977, 0.0893], ["Si", 0.2499, 0.7537, 0.0896], ["Si", 0.4949, 0.0026, 0.0888], ["Si", 0.7518, 0.2508, 0.0878], ["Si", 0.5019, 0.4973, 0.0887], ["Si", 0.752, 0.7511, 0.0893], ["Si", 0.1308, 0.3756, 0.0456], ["Si", 0.3762, 0.1308, 0.0404], ["Si", 0.1228, 0.8752, 0.0433], ["Si", 0.3723, 0.6246, 0.0462], ["Si", 0.6334, 0.381, 0.0409], ["Si", 0.8729, 0.1175, 0.0433], ["Si", 0.6243, 0.8789, 0.046], ["Si", 0.8759, 0.6247, 0.0439], ["Si", 0.0241, 0.227, 0.0053], ["Si", 0.2261, 0.0201, 0.9988], ["Si", 0.013, 0.7327, 0.999], ["Si", 0.2236, 0.5299, 0.0008], ["Si", 0.5217, 0.2451, 0.9966], ["Si", 0.7197, 0.0202, 0.9978], ["Si", 0.5241, 0.7264, 0.0056], ["Si", 0.7387, 0.5293, 0.9939], ["O", 0.4408, 0.5061, 0.5982], ["Ta", 0.8335, 0.7359, 0.7432], ["O", 0.4752, 0.5536, 0.6952], ["N", 0.9272, 0.7791, 0.6906], ["Ta", 0.5546, 0.7958, 0.8242], ["N", 0.6267, 0.8175, 0.6458], ["O", 0.804, 0.9127, 0.7569], ["O", 0.9566, 0.9934, 0.8989], ["O", 0.2567, 0.0071, 0.5489], ["O", 0.3422, 0.0785, 0.7187], ["O", 0.2119, 0.8796, 0.7567], ["Ta", 0.6749, 0.9739, 0.6267], ["O", 0.1198, 0.6315, 0.9858], ["Ta", 0.7152, 0.035, 0.7857], ["Hf", 0.4783, 0.6933, 0.6211], ["O", 0.2407, 0.192, 0.8859], ["Ta", 0.8521, 0.362, 0.7892], ["Hf", 0.6174, 0.1276, 0.5376], ["N", 0.4028, 0.7287, 0.7943], ["O", 0.5085, 0.0178, 0.584], ["O", 0.0737, 0.0635, 0.7045], ["Hf", 0.837, 0.8508, 0.907], ["Hf", 0.8519, 0.4241, 0.6752], ["Ta", 0.098, 0.1085, 0.5376], ["O", 0.7009, 0.4117, 0.7622], ["O", 0.7464, 0.95, 0.9518], ["O", 0.217, 0.6893, 0.4936], ["N", 0.8287, 0.1894, 0.805], ["O", 0.5578, 0.0903, 0.6574], ["O", 0.1592, 0.1635, 0.4835], ["O", 0.2151, 0.3065, 0.681], ["O", 0.0008, 0.5411, 0.4964], ["O", 0.2394, 0.2371, 0.7894], ["N", 0.2659, 0.9645, 0.9468], ["Ta", 0.4104, 0.9003, 0.9199], ["Hf", 0.5975, 0.3952, 0.6076], ["N", 0.1727, 0.6779, 0.8251], ["O", 0.317, 0.3373, 0.4848], ["N", 0.4969, 0.5158, 0.5061], ["O", 0.3857, 0.7787, 0.6724], ["O", 0.5277, 0.227, 0.8431], ["Hf", 0.0578, 0.6718, 0.6458], ["O", 0.1743, 0.9507, 0.8521], ["N", 0.9074, 0.5754, 0.6332], ["N", 0.5709, 0.9542, 0.8013], ["O", 0.7717, 0.9839, 0.8489], ["Ta", 0.3298, 0.5789, 0.8198], ["O", 0.3848, 0.618, 0.8777], ["O", 0.4502, 0.2936, 0.6469], ["O", 0.4421, 0.318, 0.7323], ["Hf", 0.5844, 0.1953, 0.9043], ["O", 0.7995, 0.0404, 0.6643], ["O", 0.7178, 0.2472, 0.5851], ["Ta", 0.7244, 0.5755, 0.8838], ["Hf", 0.8273, 0.322, 0.5404], ["N", 0.6559, 0.6537, 0.4673], ["Hf", 0.4188, 0.3118, 0.8023], ["N", 0.6592, 0.7495, 0.875], ["O", 0.8714, 0.3762, 0.4655], ["O", 0.3961, 0.8625, 0.8596], ["N", 0.5491, 0.7521, 0.5582], ["O", 0.5825, 0.4844, 0.8892], ["O", 0.8464, 0.8532, 0.4662], ["Ta", 0.5679, 0.2332, 0.6957], ["N", 0.679, 0.3457, 0.669], ["N", 0.7515, 0.6104, 0.7048], ["O", 0.4648, 0.7846, 0.9602], ["Hf", 0.8879, 0.8674, 0.553], ["O", 0.4833, 0.2679, 0.5615], ["O", 0.0149, 0.2079, 0.8757], ["O", 0.519, 0.0255, 0.9146], ["Hf", 0.9653, 0.9642, 0.664], ["Ta", 0.2502, 0.8317, 0.814], ["Hf", 0.3902, 0.148, 0.6112], ["Ta", 0.6574, 0.6321, 0.5329], ["O", 0.6584, 0.7069, 0.7778], ["N", 0.5331, 0.0195, 0.4955], ["N", 0.1888, 0.4877, 0.5648], ["N", 0.8184, 0.475, 0.8427], ["O", 0.9422, 0.7877, 0.9565], ["N", 0.9611, 0.3107, 0.9657], ["O", 0.9698, 0.3333, 0.6361], ["Hf", 0.436, 0.8872, 0.5349], ["O", 0.2916, 0.4832, 0.9569], ["N", 0.3779, 0.8595, 0.4694], ["N", 0.9955, 0.9883, 0.5091], ["N", 0.771, 0.2359, 0.9012], ["O", 0.9976, 0.2476, 0.5495], ["O", 0.6281, 0.1368, 0.983], ["Hf", 0.0004, 0.5796, 0.8406], ["O", 0.7392, 0.9929, 0.5653], ["N", 0.056, 0.4537, 0.8876], ["O", 0.0241, 0.4004, 0.8042], ["O", 0.851, 0.8515, 0.6184], ["Hf", 0.1943, 0.8925, 0.5963], ["N", 0.0666, 0.7447, 0.5793], ["Ta", 0.1133, 0.6183, 0.5355], ["O", 0.1172, 0.1204, 0.9797], ["Hf", 0.3741, 0.4197, 0.539], ["O", 0.6441, 0.146, 0.7425], ["N", 0.7323, 0.219, 0.4971], ["O", 0.9339, 0.6481, 0.7785], ["Hf", 0.1493, 0.3208, 0.8494], ["O", 0.2313, 0.2319, 0.5896], ["O", 0.6248, 0.6285, 0.9858], ["Hf", 0.2, 0.1778, 0.7278], ["Ta", 0.9087, 0.3788, 0.9154], ["O", 0.0364, 0.0092, 0.5984], ["O", 0.1368, 0.8455, 0.6601], ["O", 0.9223, 0.3689, 0.7297], ["Hf", 0.1393, 0.0576, 0.9037], ["O", 0.647, 0.5829, 0.6224], ["N", 0.8106, 0.7086, 0.5419], ["O", 0.3341, 0.7818, 0.5847], ["O", 0.1804, 0.5346, 0.66], ["Hf", 0.4058, 0.4524, 0.9087], ["Hf", 0.5959, 0.5541, 0.7454], ["Hf", 0.2879, 0.9087, 0.6964], ["O", 0.7124, 0.4635, 0.5549], ["N", 0.4872, 0.3012, 0.9453], ["Hf", 0.1376, 0.3688, 0.6198], ["O", 0.2922, 0.0102, 0.6379], ["Hf", 0.3197, 0.4611, 0.7024], ["Ta", 0.7735, 0.6944, 0.6462], ["N", 0.7962, 0.5102, 0.9404], ["Ta", 0.8615, 0.1287, 0.8659], ["O", 0.8969, 0.6942, 0.8754], ["O", 0.4885, 0.4886, 0.7959], ["O", 0.2681, 0.4964, 0.7604], ["N", 0.3202, 0.4051, 0.8495]]}, "definitions": "The barrier for holes is the channel's valence edge less the insulator's, and that for electrons is the insulator's conduction edge less the channel's. By our own rule, the glass's valence edge passes over one filled level for every 20 anions, which in oxides usually puts it 0.2 to 0.7 eV under the highest, and with nitrogen can put it further. Its conduction edge passes over up to as many empty levels that are spread over fewer than ten atoms.", "run_times": ["r²SCAN and HSE06 on the channel's crystal in our DFT code (8 atoms): 26 s on 16 vCPUs (Intel Xeon).", "melt, quench and vibrations of the glass with PET-MAD, 6 runs (102 atoms): 3,361 to 5,894 s each on 4 vCPUs (AMD EPYC).", "r²SCAN relaxation of the glass in our DFT code, 6 runs (102 atoms): 476 to 1,378 s each on 16 vCPUs (Intel Xeon).", "levels of the glass in our DFT code, once with HSE06 and twice with dielectric-dependent PBE0, 6 runs (102 atoms): 443 to 1,097 s each on 16 vCPUs (AMD EPYC, Intel Xeon).", "melt and quench of the insulator on the channel with PET-MAD, 10 runs (218 atoms): 842 to 1,650 s each on 16 vCPUs (AMD EPYC, Intel Xeon).", "r²SCAN relaxation of the stack in our DFT code, 10 runs (218 atoms): 162 to 438 s each on 16 vCPUs (AMD EPYC, Intel Xeon)."]}